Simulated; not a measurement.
{"step": "SiBrCl* → SiCl* + Br*", "face": "Mo₃Si(110)", "about": "Part of a network of reactions for the thermal atomic layer deposition of Mo3Si on itself. The slab was cut from the crystal at rev-vdW-DF2's lattice (a = 4.891 Å), and is 6.7 Å thick, with its lowest 44% of atoms held and Si outermost. In rev-vdW-DF2 it had the lowest surface energy of 15 endings of 5 low-index faces that aren't polar, each in its smallest cell, at chemical potentials midway between those of the film's equilibria with its two neighbouring solids. In rev-vdW-DF2's tests of this slab with Cl, CO and an adatom, a finer k-mesh than the energies' moved an energy of adsorption by up to 0.008 eV (0.5%), a wider cell (where the site was the same) by 0.005 eV (0.3%), and more held layers by 0.05 eV (3.1%), where the percentages are of those energies' mean size.", "method": "Plane-wave PAW DFT in our DFT code. rev-vdW-DF2 made the structures and vibrations, from starts that learned potentials proposed, and r²SCAN+rVV10, optB88-vdW and RPBE are single points on those structures. optB88-vdW is close kin to rev-vdW-DF2, so their agreement shows little, and RPBE has no dispersion, so it binds large fragments too weakly. A star marks what is adsorbed. Each fragment is alone in its cell on a clean face, where a film that grows is crowded and rough. Energies are electronic, with no zero-point energy unless they say so. The slab is Mo48Si24, with its lowest 32 atoms held, in a cell of 1.35 nm² by 22.5 Å, with a dipole correction. Its k-mesh is 2×2 shifted for structures and 3×3 shifted for energies, which are extrapolated from a Gaussian smearing of 0.2 eV. Each energy had a search for lower electronic states. rev-vdW-DF2's also tested for a magnet, and the other methods have spin only where it found one. Wavenumbers are with the slab held still, so by the reduced mass the stretch of a bond to one of its atoms is too low, by up to about half where that atom is much the lighter. Reactants and products are each at their lowest found, and apart, from runs that aren't among those timed here. Atoms count as bonded within 1.22 times the sum of their covalent radii plus 0.1 Å, and hollows of different stacking aren't told apart.", "search": "The learned potential PET-MAD began 18 scans and 40 guesses with the bonds half made, and refined the lowest, which it also tried at 24 other places. Another learned potential climbed from 32 copies of the lowest tops. DFT tried 4 of the lowest paths, and a lower one may exist. Moves between sites and conformers are taken to be faster than the step. One calculator jumped between all these structures, which is the likely cause of any warning on its trajectory's energy.", "known_errors": ["Against 15 barriers of small molecules on Ru, Rh, Ir and NiAl, derived from measurements (three are those of functionals that match molecular beams, one of them RPBE), the mean absolute error was 0.41 eV (46% of the mean size) in rev-vdW-DF2, 0.50 (55%) in r²SCAN+rVV10, 0.35 (39%) in optB88-vdW and 0.16 (18%) in RPBE. On average rev-vdW-DF2 put the 7 from the gas 0.56 eV (77%) too low, the 5 splittings on the surface 0.29 eV (31%) too low and the 3 recombinations 0.28 eV (22%) too high. In rev-vdW-DF2, 29 differences between them of over 0.2 eV (0.87 on average) were 58% off, and 86% had the right sign. So rev-vdW-DF2 missed our pass mark (0.2 eV and 25%, with differences under 50% off and 85% right in sign). RPBE met it. Trends between faces are barely tested. No measured case had a halogen, a precursor or a large ligand, or was on Mo or a silicide.", "A random 162 steps were searched again on PET-MAD alone, about three times as hard and from another seed. In rev-vdW-DF2 its top was over 0.1 eV lower (about 14% of a typical barrier) in 24, and that much higher in 11. Only 10 of the lower ones were converged saddles that lead to the products, and those were at most 0.5 eV lower.", "As a test of the program alone, VASP made r²SCAN+rVV10 single points on the same structures for 1099 steps of smaller fragments without spin. Its barriers differed from our DFT code's by a mean 0.004 eV (0.6% of their mean size), and by at most 0.03."], "outcome": "The top is a saddle that was converged on DFT's forces, with a negative curvature along its mode. DFT relaxations from its two sides gave the structures before and after it. Those could stop at 0.05 eV/Å, so either may be a shelf and no true minimum.", "top_above_the_reactants_eV": {"rev-vdW-DF2": 0.27, "r²SCAN+rVV10": 0.34, "optB88-vdW": 0.28, "RPBE": 0.31, "range": "0.07 eV, 23% of their mean size (0.07 eV without RPBE)"}, "reaction_energy_eV": {"rev-vdW-DF2": -0.07, "r²SCAN+rVV10": -0.1, "optB88-vdW": -0.03, "RPBE": -0.1, "range": "0.07 eV, of values near zero (0.07 eV without RPBE)", "signs": "too near zero to tell"}, "rates": {"about": "By transition-state theory, at kT/h over the highest in free energy of the top and the two sides, with no tunnelling, diffusion or count of equivalent paths. Where two fragments meet, a constant is per site, and is to be multiplied by both coverages. The adsorbate's atoms vibrate harmonically on a rigid slab, with imaginary modes and those under 50 cm⁻¹ raised to that, which understates the entropy of what is loosely bound.", "°C": [200, 300, 400], "forward": {"rev-vdW-DF2_zero_point_change_to_the_top_eV": -0.02, "rev-vdW-DF2_prefactor_over_the_top_at_300_°C_per_s": "7.2e+12", "log10_rate_constant_per_s": {"rev-vdW-DF2": [10.1, 10.6, 11.0], "r²SCAN+rVV10": [9.4, 10.0, 10.4], "optB88-vdW": [10.1, 10.6, 10.9], "RPBE": [9.7, 10.3, 10.7], "range": [0.7, 0.6, 0.6], "range_without_RPBE": [0.7, 0.6, 0.6]}}, "backward": {"rev-vdW-DF2_zero_point_change_to_the_top_eV": -0.01, "rev-vdW-DF2_prefactor_over_the_top_at_300_°C_per_s": "4.1e+12", "log10_rate_constant_per_s": {"rev-vdW-DF2": [9.1, 9.7, 10.2], "r²SCAN+rVV10": [8.0, 8.8, 9.4], "optB88-vdW": [9.5, 10.0, 10.4], "RPBE": [8.3, 9.1, 9.6], "range": [1.5, 1.2, 1.0], "range_without_RPBE": [1.5, 1.2, 1.0]}}}, "in_rev-vdW-DF2": {"apart": {"SiBrCl*": "Si to 1 Mo and 1 Si; Br to 1 Mo", "Br*": "Br to 1 Mo and 1 Si", "SiCl*": "Si to 2 Mo and 2 Si"}, "along_the_path": {"before": {"eV_against_the_top_on_the_structures_mesh": -0.27, "parting_Si2–Br3_Å": 2.39, "bonded": "Si to 1 Mo and 1 Si; Br to 1 Mo"}, "top": {"eV_against_the_top_on_the_structures_mesh": 0.0, "parting_Si2–Br3_Å": 2.94, "bonded": "Si to 2 Mo and 2 Si; Br to 1 Mo"}, "after": {"eV_against_the_top_on_the_structures_mesh": -0.38, "parting_Si2–Br3_Å": 4.95, "bonded": "Si to 2 Mo and 2 Si; Br to 1 Mo and 1 Si"}}, "at_the_top": {"bonds_to_the_slab_Å": {"Si2–Si(s)": [2.4, 2.9], "Si2–Mo(s)": [2.41, 2.95], "Br3–Mo(s)": [2.69]}, "own_bonds_Å": {"Cl1–Si2": 2.06}, "bader_charge_e": -0.49, "bader_charges_e": {"Cl1": -0.72, "Si2": 0.72, "Br3": -0.49}, "work_function_eV": {"clean": 4.7, "with_it": 5.03}, "d_band_centre_of_the_bonded_atoms_when_clean_eV": -0.28, "largest_move_of_a_slab_atom_Å": 0.16, "wavenumbers_cm-1": "140i 43 52 57 83 141 196 233 568", "structure_Å": "Cl1 0.00 0.00 3.39; Si2 0.68 -0.44 1.49; Br3 2.16 -2.88 2.19; Mo(s) -1.39 -0.17 -0.59; Mo(s) 1.82 0.12 -0.56; Si(s) 0.11 -2.20 -0.04; Si(s) 0.12 2.00 0.02; Mo(s) 2.55 -3.01 -0.46"}}, "run_times": ["a search for a fragment's poses with the learned potential PET-MAD (75 atoms): 368 s on 16 vCPUs (AMD EPYC).", "a search for a step's saddles with the learned potential PET-MAD (75 atoms): 394 s on 16 vCPUs (AMD EPYC).", "rev-vdW-DF2 search for a saddle and its ends in our DFT code, with the learned potential PET-MAD choosing the steps, 2 runs (75 atoms): 441 to 744 s each on 16 vCPUs (AMD EPYC).", "rev-vdW-DF2 relaxation of a slab in our DFT code (72 atoms): 31 s on 16 vCPUs (AMD EPYC).", "rev-vdW-DF2 single point on a slab in our DFT code, with a search for lower electronic states, 3 runs (72 to 75 atoms): 19 to 406 s each on 16 vCPUs (AMD EPYC).", "r²SCAN+rVV10 single point on a slab in our DFT code, with a search for lower electronic states, 2 runs (72 to 75 atoms): 95 to 225 s each on 16 vCPUs (AMD EPYC).", "optB88-vdW single point on a slab in our DFT code, with a search for lower electronic states, 2 runs (72 to 75 atoms): 30 to 53 s each on 16 vCPUs (AMD EPYC).", "RPBE single point on a slab in our DFT code, with a search for lower electronic states, 2 runs (72 to 75 atoms): 39 to 44 s each on 16 vCPUs (AMD EPYC).", "searches for saddles and their ends with a learned potential, and not DFT (75 atoms): 23 s on one shared H100.", "rev-vdW-DF2 force constants of an adsorbate by finite differences in our DFT code (75 atoms): 319 s on 16 vCPUs (AMD EPYC)."]}